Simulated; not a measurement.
{"formula": "V6Cr5Ru", "space_group": "Immm", "property": "plasma frequency and Fermi velocity", "method": {"name": "r²SCAN", "program": "The DFT code and BoltzTraP2 26.3.1", "known_error": "In our tests on 28 metals, its plasma frequencies missed the measured ones by 13% in the median and were mostly too high, most of all in the magnets Fe and FeSn, at 1.7 and 2.6 times the measured."}, "notes": ["BoltzTraP2 interpolated the bands from 578 irreducible k-points. The sums over the Fermi surface are at 300 K, without spin–orbit coupling. The plasma frequency is Drude's, unscreened. All electrons are taken to have one mean free path λ, which isn't calculated. Correlations that make electrons heavier are left out.", "These are the figures of the magnetic order that is given, and can change much with that order.", "The remaining notes are on the crystal's structure and ground state.", "r²SCAN puts the magnetic metals Cr, Fe and Co too low in energy beside many of their compounds, so one that has been made can seem unstable, most of all where that element is among its competing phases.", "r²SCAN can give a metal moments that are too large, or that the real one lacks, and can choose the wrong order."], "values": {"plasma_frequency_eV": 5.04, "rms_fermi_velocity_1e5_m_per_s": 4.12, "resistivity_times_mean_free_path_1e-16_ohm_m2": 9.21, "lowest_plasma_frequency_eV": 4.64, "highest_plasma_frequency_eV": 5.63, "resistivity_times_mean_free_path_along_best_axis_1e-16_ohm_m2": 7.52, "resistivity_times_mean_free_path_along_worst_axis_1e-16_ohm_m2": 10.5, "spin_polarisation_of_current_percent": -11}, "structure": {"cell": {"a": 4.176, "b": 5.904, "c": 12.484}, "sites": [["V", "4g", 0, 0.2463, 0], ["V", "8l", 0, 0.2515, 0.3321], ["Cr", "2b", 0, 0.5, 0.5], ["Cr", "4i", 0, 0, 0.1662], ["Cr", "4j", 0.5, 0, 0.3324], ["Ru", "2c", 0.5, 0.5, 0]], "relaxed_in": "r²SCAN", "starting_structure": "a calculated one from the Alexandria database"}, "ground_state": {"method": "r²SCAN", "program": "dft", "energy_above_hull_meV_per_atom": 32, "magnetic_order": "ferrimagnetic"}, "notes_on_the_results": {"notes": ["The plasma frequency is 5.63 eV along b, 4.78 along a and 4.64 along c, with a root mean square of 5.04.", "The resistivity times λ is 7.52 × 10⁻¹⁶ Ω m² along b, 10.3 along a and 10.5 along c, with a harmonic mean of 9.21.", "The mean plasma frequency is 3.36 eV for the majority spin and 3.75 eV for the minority spin, which add in squares. In these sums the two spins have 0.13 and 0.61 states per eV and atom, with root-mean-square velocities of 6.57 and 3.37 × 10⁵ m/s. With one relaxation time, the current's spin polarisation is 11%, in favour of the minority spin."]}, "run_times": {"this_property": ["r²SCAN single point with band energies, 6 runs (12 atoms, 560 k-points, spin-polarised): from 24 s (bands at 93 k-points) to 45 s (bands at 320 k-points) on 16 vCPUs (AMD EPYC), summing to 3.5 min.", "BoltzTraP2, band interpolation and Boltzmann transport, 3 runs (12 atoms): from 10 s (21 bands, 93 irreducible k-points) to 15 s (22 bands, 578 irreducible k-points) on 4 vCPUs (AMD EPYC), summing to 35 s.", "Together these used 59 vCPU-minutes."]}}